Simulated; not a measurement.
{"formula": "Na2MoO4", "space_group": "Fd-3m", "property": "the electronic and static permittivities, Born charges and optical vibrations at Γ", "method": {"name": "the dielectric response, starting from the crystal as relaxed in r²SCAN0", "program": "our DFT code", "run_in": "r²SCAN0", "as_run": ["Our DFT code calculated the response to a field and the vibrations at Γ by perturbation theory in r²SCAN0, for the relaxed crystal. The force constants come from a coarser k-mesh than usual, and are corrected by the change that r²SCAN shows between the two."], "by_quantity": ["birefringence: r²SCAN0, of the electrons alone, at long wavelengths; in size", "refractive index: r²SCAN0, of the electrons alone, at long wavelengths"], "in_general": "Perturbation theory gives the electronic permittivity and, except in most magnets, the Born charges. Where it can't take the ground state's functional, another stands in. Harmonic vibrations give the ions' part. Against measurements, r²SCAN's electronic permittivity was typically 5% off (HSE06's 2%), at worst 31% high or 66% low, and the top frequency 3%. Across 120 crystals, r²SCAN's static permittivity was typically 4% off below 20, and 21% above. Our DFT code gives the electrons' response and force constants. A repeat uses VASP. Our own scripts take slopes where runs give only forces or Berry phases, impose symmetry and sum rules, find the modes, and apply Gonze and Lee's formulas."}, "notes": ["Our DFT code calculated the response to a field and the vibrations at Γ by perturbation theory in r²SCAN0, for the relaxed crystal. The force constants come from a coarser k-mesh than usual, and are corrected by the change that r²SCAN shows between the two."], "structure": {"origin_choice": 2, "cell": {"a": 9.023}, "sites": [["Na", "16c", 0, 0, 0], ["Mo", "8b", 0.375, 0.375, 0.375], ["O", "32e", 0.2627, 0.2627, 0.2627]], "relaxed_in": "r²SCAN0", "starting_structure": "a measured one from the Crystallography Open Database"}, "values": {"electronic_permittivity": 2.67, "static_permittivity": 5.9, "refractive_index": 1.635, "birefringence": 0, "lowest_optical_vibration_at_Γ_in_cm⁻¹": 124, "highest_vibration_at_Γ_without_the_longitudinal_shift_in_cm⁻¹": 958, "highest_vibration_at_Γ_with_the_longitudinal_shift_in_cm⁻¹": 958}, "notes_on_the_results": {"notes": ["Electronic permittivity ε∞, with the ions held: 2.67. Well below the gap and above the vibrations, the mean gives a refractive index of 1.635.", "Born charges in e, as means over directions: Na +1.24 (principal values +0.77, +1.47 and +1.47), Mo +3.66, O −1.53 (principal values −2.77, −0.91 and −0.91).", "Static permittivity, with the ions free and the cell held: 5.91. Of the 3.23 that the ions add to the mean, 1.41 comes from the vibration at 230 cm⁻¹ (kinetic energy 92% Na), 0.81 from that at 181 cm⁻¹ (80% Na and 16% Mo) and 0.56 from that at 866 cm⁻¹ (78% O and 22% Mo). The polar vibrations' mean frequency, weighted by what each adds and taken over inverse squares, is 239 cm⁻¹.", "Optical vibrations at Γ, without the longitudinal shift, in cm⁻¹: 124 (×3), 131 (×3), 178 (×3), 181* (×3), 208 (×2), 230* (×3), 246 (×3), 289, 319 (×2), 321* (×3), 393 (×2), 405 (×3), 844 (×3), 866* (×3), 953, 958. Those marked * are infrared-active. The lowest one's kinetic energy is 69% Mo and 31% O, and the highest one's 100% O. With the field that a long polar wave brings, the highest frequency in any direction is 958 cm⁻¹."]}, "run_times": {"this_calculation": ["Our DFT code, r²SCAN0 DFPT Γ-point phonons with their ground state (14 atoms, 3×3×3 k-mesh): 2.0 min on 16 vCPUs (AMD EPYC).", "Our DFT code, r²SCAN DFPT Γ-point phonons with their ground state (14 atoms, 3×3×3 k-mesh): 39 s on 4 vCPUs (AMD EPYC).", "Our DFT code, r²SCAN DFPT Γ-point phonons with their ground state (14 atoms, 4×4×4 k-mesh): 24 s on 16 vCPUs (AMD EPYC).", "Our DFT code, r²SCAN0 single point (14 atoms, 16 k-points): 6 s on 16 vCPUs (AMD EPYC).", "Our DFT code, r²SCAN0 DFPT permittivity and Born charges with their ground state (14 atoms, 16 k-points): 41 s on 16 vCPUs (AMD EPYC).", "Together these used 54 vCPU-minutes."]}}